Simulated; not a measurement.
{"formula": "Gd2O3", "space_group": "R-3c", "property": "infrared spectrum", "method": {"name": "r²SCAN, from the harmonic vibrations at Γ and the Born charges, with those charges from Berry phases, and with the electronic permittivity in HSE06", "program": "dft", "known_error": "In our tests of r²SCAN on 200 measured infrared and Raman lines of 41 crystals, half of the frequencies were within 1.6% and nine in ten within 7%, soft ones worst, but no intensity was compared with a measurement; none of those tests was on a magnet."}, "notes": ["In our tests HSE06's electronic permittivity was 5% below the measured one in MnO, and 7 to 25% below PBEsol+U's in four oxides.", "By symmetry, the optical modes are 2A1g + 5Eg, seen in Raman spectra alone; 2A2u + 4Eu, seen in infrared spectra alone; and 2A1u + 3A2g, seen in neither.", "Only a few kinds of bond are examined in naming a mode's motion, so it may also stretch others.", "The lines are at their harmonic, transverse frequencies. Stability away from Γ wasn't calculated. Intensities are areas, averaged over directions and for a mole of the formula as it's written. A relative one has the largest as 100, and is null where symmetry forbids the line. Brackets give the direction of the field that is absorbed. Only the main shares of the kinetic energy are given.", "The remaining notes are on the crystal's structure and ground state.", "The gap in r²SCAN is typically 20 to 30% too narrow, by our tests.", "r²SCAN can choose the wrong magnetic order, or give one to a crystal that really has none."], "caution": "The crystal's structure or ground state is in some doubt; see the notes after the results.", "values": {"infrared_active_lines": 6, "strongest_line_cm-1": 262, "its_intensity_km_per_mol": 2162, "total_intensity_km_per_mol": 4506, "highest_polar_longitudinal_frequency_cm-1": 595, "lines": [{"frequency_cm-1": 113, "symmetry": "A2g", "relative_intensity": null, "raman_active": false, "kinetic_energy": "Gd 100%"}, {"frequency_cm-1": 137, "symmetry": "Eu (⊥ c)", "relative_intensity": 0, "raman_active": false, "kinetic_energy": "Gd 99%"}, {"frequency_cm-1": 148, "symmetry": "A1g", "relative_intensity": null, "raman_active": true, "kinetic_energy": "Gd 100%"}, {"frequency_cm-1": 151, "symmetry": "Eg", "relative_intensity": null, "raman_active": true, "kinetic_energy": "Gd 98%"}, {"frequency_cm-1": 181, "symmetry": "Eg", "relative_intensity": null, "raman_active": true, "kinetic_energy": "Gd 97%"}, {"frequency_cm-1": 191, "symmetry": "A1u", "relative_intensity": null, "raman_active": false, "kinetic_energy": "Gd 100%"}, {"frequency_cm-1": 246, "symmetry": "A2u (∥ c)", "relative_intensity": 47, "raman_active": false, "kinetic_energy": "O 87%"}, {"frequency_cm-1": 257, "symmetry": "Eg", "relative_intensity": null, "raman_active": true, "kinetic_energy": "O 99%"}, {"frequency_cm-1": 262, "symmetry": "Eu (⊥ c)", "relative_intensity": 100, "raman_active": false, "kinetic_energy": "O 89%", "motion": "stretches Gd–O"}, {"frequency_cm-1": 300, "symmetry": "A2g", "relative_intensity": null, "raman_active": false, "kinetic_energy": "O 100%"}, {"frequency_cm-1": 343, "symmetry": "Eu (⊥ c)", "relative_intensity": 42, "raman_active": false, "kinetic_energy": "O 98%", "motion": "stretches Gd–O"}, {"frequency_cm-1": 366, "symmetry": "Eg", "relative_intensity": null, "raman_active": true, "kinetic_energy": "O 97%", "motion": "stretches Gd–O"}, {"frequency_cm-1": 391, "symmetry": "A2u (∥ c)", "relative_intensity": 14, "raman_active": false, "kinetic_energy": "O 99%", "motion": "stretches Gd–O"}, {"frequency_cm-1": 395, "symmetry": "A1g", "relative_intensity": null, "raman_active": true, "kinetic_energy": "O 100%", "motion": "stretches Gd–O"}, {"frequency_cm-1": 416, "symmetry": "Eu (⊥ c)", "relative_intensity": 4, "raman_active": false, "kinetic_energy": "O 99%", "motion": "stretches Gd–O"}, {"frequency_cm-1": 434, "symmetry": "Eg", "relative_intensity": null, "raman_active": true, "kinetic_energy": "O 100%", "motion": "stretches Gd–O"}, {"frequency_cm-1": 536, "symmetry": "A1u", "relative_intensity": null, "raman_active": false, "kinetic_energy": "O 100%", "motion": "stretches Gd–O"}, {"frequency_cm-1": 568, "symmetry": "A2g", "relative_intensity": null, "raman_active": false, "kinetic_energy": "O 100%", "motion": "stretches Gd–O"}]}, "structure": {"cell": {"a": 5.899, "c": 15.235}, "sites": [["Gd", "12c", 0, 0, 0.1406], ["O", "18e", 0.2907, 0, 0.25]], "relaxed_in": "r²SCAN", "starting_structure": "a calculated one from the Alexandria database"}, "ground_state": {"method": "r²SCAN", "program": "dft", "energy_above_hull_meV_per_atom": 49, "magnetic_order": "antiferromagnetic"}, "notes_on_the_results": {"notes": ["The Born charges, as means over directions and each element's atoms, are 3.92 for Gd and −2.62 for O. A line's dipole needn't follow from the mean Born charges, since their principal values run from −3.14 to −1.82 for O.", "The remaining notes are on the crystal's structure and ground state.", "The crystal lies 49 meV per atom above another structure of this formula, a measured one (COD 4004084) in space group Ia-3."]}, "run_times": {"this_property": ["r²SCAN finite-difference Γ-point phonons with their ground state (10 atoms, 4×4×4 k-mesh, spin-polarised): 2.4 min on 16 vCPUs (Intel Xeon).", "r²SCAN single point with Berry-phase polarisation, 6 runs (10 atoms, 4×4×4 k-mesh, spin-polarised): 23 to 45 s each on 4 vCPUs (Intel Xeon), summing to 3.6 min.", "HSE06 single point (10 atoms, 16 k-points, spin-polarised): 15 s on 16 vCPUs (Intel Xeon).", "HSE06 DFPT permittivity and Born charges with their ground state (10 atoms, 16 k-points, further k-points of its own for the field's response, spin-polarised): 4.7 min on 16 vCPUs (Intel Xeon).", "Together these used 2.2 vCPU-hours."]}}